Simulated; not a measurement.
{"formula": "NiHfSnS3", "space_group": "Cmcm", "property": "effective masses", "method": {"name": "r²SCAN+rVV10 without spin–orbit coupling or phonons, as the bare bands' conductivity masses, averaged over each edge's carriers at 300 K", "program": "The DFT code and BoltzTraP2 26.3.1", "known_error": "We have no test on the edges of a gap that may lie between d levels, whose masses depend strongly on the functional."}, "notes": ["The layers lie in the ac plane.", "A carrier's mass is the harmonic mean over directions.", "The distance to the next band is the least at one k-point, among the states within 0.1 eV of the edge."], "caution": "Some of these results are doubtful; see the notes after them.", "structure": {"cell": {"a": 3.604, "b": 13.356, "c": 9.694}, "sites": [["Ni", "4c", 0, 0.4327, 0.25], ["Hf", "4a", 0, 0, 0], ["Sn", "4c", 0, 0.784, 0.25], ["S", "4c", 0, 0.0501, 0.25], ["S", "8f", 0, 0.3668, 0.0359]], "relaxed_in": "r²SCAN+rVV10", "starting_structure": "a calculated one from the Alexandria database"}, "values": {"electron_mass_mₑ": 0.57, "electron_masses_by_direction_mₑ": {"along a": 0.25, "along c": 0.82, "along b": 16}, "electron_mass_within_layers_mₑ": 0.39, "electron_density_of_states_mass_mₑ": 1.2, "effective_density_of_conduction_states_at_300_K_per_cm3": 3.2e+19, "conduction_bottom_at": "Γ", "distance_to_the_next_conduction_band_eV": 0.12, "hole_mass_mₑ": 0.63, "hole_masses_by_direction_mₑ": {"along c": 0.4, "along b": 0.53, "along a": 2.4}, "hole_mass_within_layers_mₑ": 0.69, "hole_density_of_states_mass_mₑ": 0.88, "effective_density_of_valence_states_at_300_K_per_cm3": 2.1e+19, "valence_top_at": "Γ", "distance_to_the_next_valence_band_eV": 0.01}, "ground_state": {"method": "r²SCAN+rVV10", "program": "dft", "energy_above_hull_meV_per_atom": 101, "magnetic_order": "none"}, "notes_on_the_results": {"notes": ["The gap of these bands, 0.16 eV, is well under HSE06's with spin–orbit coupling, 0.51, but HSE06 can overstate the gaps of such compounds, so either may be the nearer.", "The remaining notes are on the crystal's structure and ground state.", "In r²SCAN+rVV10, a gap as narrow as this crystal's is often half the real one, or less."]}, "run_times": {"this_property": ["r²SCAN+rVV10 single point with band energies, 6 runs (12 atoms, 120 k-points): from 5 s (bands at 64 k-points) to 39 s (bands at 177 k-points) on 16 vCPUs, summing to 92 s.", "BoltzTraP2, band interpolation and Boltzmann transport (12 atoms, 4 bands, 504 irreducible k-points): 17 s on 4 vCPUs (AMD EPYC).", "Together these used 26 vCPU-minutes."]}}